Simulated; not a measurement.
{"formula": "CuScOS", "space_group": "P222_1", "property": "relaxed structure and formation energy", "method": {"name": "r²SCAN", "program": "dft", "known_error": "On compounds other than oxides and halides in our tests, it missed measured formation enthalpies by 0.06 eV per atom and volumes by 1.6% on average. Its competing phases and elements may have used any of our builds. Put on one zero, their energies agreed within 0.13 meV per atom in nine of ten, but about one magnetic run in fifty ended in another state."}, "notes": ["The hull is built from a list of measured and predicted phases of these elements, in the same method. Most of those were relaxed by a learned potential and then loosely by DFT, which in a few left the potential's cell as it was.", "In our tests the cohesive energies of 22 transition metals missed by 0.4 eV per atom on average, and a compound carries its elements' errors in proportion.", "A label such as Cu1 counts that element's sites, in the structure's order.", "Our list of phases has no other structure of this formula, so none was compared.", "r²SCAN puts Cu's and Ag's filled d levels too high, so such a compound's gap is typically 0.6 to 1.1 eV too narrow, and can close."], "values": {"formation_energy_eV_per_atom": -2.047, "energy_above_hull_meV_per_atom": 123, "cohesive_energy_eV_per_atom": 5.48, "band_gap_eV": 1.63, "gap_is_direct": false, "least_direct_gap_eV": 1.67, "density_g_per_cm3": 3.73, "volume_Å3_per_atom": 17.43, "magnetic_order": "none", "dimensions_of_bonding": 3, "is_polar": false, "nearest_neighbours_Å": {"Sc–O": 2.1, "Cu–S": 2.12}, "neighbours": {"Cu1 and Cu2": "2 S at 2.12 to 2.13 Å (171 to 179° apart) and 2 Cu at 2.77 Å", "Sc1 and Sc2": "4 O at 2.10 to 2.11 Å and 2 S at 2.68 Å", "O1 and O2": "4 Sc at 2.10 to 2.11 Å", "S": "2 Cu at 2.12 and 2.13 Å (82° apart) and 2 Sc at 2.68 Å"}, "shortest_distances_of_other_pairs_Å": {"Sc–Sc": 3.27, "Cu–Sc": 3.36}, "lowest_mixture_of_other_formulas": [{"formula": "Sc2O2S", "space_group": "P6_3/mmc", "share_of_atoms": 0.625, "formation_energy_eV_per_atom": -3.338, "structure_is_from": "the Materials Project"}, {"formula": "Cu3S2", "space_group": "P-42_1m", "share_of_atoms": 0.312, "formation_energy_eV_per_atom": -0.267, "structure_is_by_analogy": true}, {"formula": "Cu", "share_of_atoms": 0.062}], "energy_above_that_mixture_meV_per_atom": 123}, "structure": {"cell": {"a": 5.293, "b": 9.958, "c": 5.292}, "sites": [["Cu", "2a", 0.277, 0, 0], ["Cu", "2c", 0, 0.1954, 0.25], ["Sc", "2c", 0, 0.5963, 0.25], ["Sc", "2d", 0.5, 0.4037, 0.25], ["O", "2b", 0.2481, 0.5, 0], ["O", "2b", 0.7488, 0.5, 0], ["S", "4e", 0.2822, 0.2129, 0.9685]], "relaxed_in": "r²SCAN", "before_relaxation": {"source": "a calculated one from the Open Quantum Materials Database", "space_group": "P2_1", "cell": {"a": 5.298, "b": 5.299, "c": 9.962, "beta": 91.46}, "sites": [["Cu", "2a", 0.0003, 0, 0.3047], ["Cu", "2a", 0.2882, 0.7535, 0.5017], ["Sc", "2a", 0.0037, 0.4855, 0.0976], ["Sc", "2a", 0.4964, 0.4857, 0.9029], ["O", "2a", 0.2477, 0.7337, 0.0007], ["O", "2a", 0.2508, 0.2347, 0.9998], ["S", "2a", 0.2839, 0.7187, 0.2883], ["S", "2a", 0.2851, 0.7808, 0.7152]]}}, "notes_on_the_results": {"notes": ["DFT reaches this structure both by itself and after a learned potential has taken the relaxation's first steps. No distortion of lower symmetry was looked for, except any that an order of spins or orbitals brings, so the crystal may be unstable against one.", "The crystal's relaxation began in space group P2_1 with 16 atoms in the primitive cell, and ended within 0.03 Å of the higher symmetry of space group P222_1.", "Through its 4 O and 2 S, each Sc shares edges with 6 Sc, and corners with 2 Sc (Sc–O–Sc 126°). That count leaves out Cu.", "The formation energy is relative to fcc Cu, hcp Sc (ferromagnetic in r²SCAN, unlike the real metal; the moments lower that metal by about 40 meV per Sc atom), O₂ molecules and orthorhombic S₈.", "No moments survive from a start with parallel spins.", "The band gap is indirect, from the zone-boundary point k = (0.5, 0, 0.5) to Γ. The least direct gap lies at the zone-boundary point k = (0, 0.5, 0). Here k is in the reciprocal axes of the conventional cell."]}, "run_times": {"relaxation_and_ground_state": ["The learned potential PET-MAD, first guess at the structure, which DFT may not use (16 atoms): 13 s on 4 vCPUs (Intel Xeon).", "r²SCAN single point, 2 runs (16 atoms, 36 k-points, spin-polarised): 14 to 59 s each on 4 vCPUs (AMD EPYC).", "r²SCAN relaxation, 3 runs (16 atoms): from 11 s (36 k-points, 7 steps) to 20 s (144 k-points, 2 steps) on 16 vCPUs, summing to 49 s.", "r²SCAN relaxation (16 atoms, 24 k-points, 4 steps): 42 s on 4 vCPUs (AMD EPYC).", "r²SCAN single point with band energies (16 atoms, 36 k-points, bands at 89 k-points): 8 s on 16 vCPUs (AMD EPYC).", "r²SCAN single point with band energies, 2 runs (16 atoms, 36 k-points): 31 s (bands at 8 k-points) and 52 s (bands at 27 k-points) on 4 vCPUs (AMD EPYC).", "Together these used 29 vCPU-minutes."]}}